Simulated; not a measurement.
{"formula": "YVO3", "space_group": "Imma", "property": "band gap and magnetic moments under pressure", "method": {"name": "r²SCAN+U (U = 1 eV on V), from cells of slightly less and more volume with the shape and atoms relaxed, at 0 K", "program": "dft", "known_error": "In our tests of r²SCAN on nine mostly stiff crystals without moments, the gap's dE/d ln V was on average 1.0 eV from the measured one and its dE/dP 7 meV per GPa, though a soft crystal's error per GPa can be many times that, and those tests say nothing of a magnet's slopes."}, "notes": ["The remaining notes are on the crystal's structure and ground state.", "In our tests on oxides, the gap in r²SCAN with a U missed measured ones by 0.5 eV on average, and was about as often too wide as too narrow.", "r²SCAN+U can choose the wrong magnetic order, or give one to a crystal that really has none.", "With a U, an order of the d orbitals can distort a crystal far more than it really does."], "caution": "Some of these results are doubtful; see the notes after them.", "structure": {"cell": {"a": 5.343, "b": 7.89, "c": 5.389}, "sites": [["Y", "4e", 0, 0.25, 0.4794], ["V", "4a", 0, 0, 0], ["O", "4e", 0, 0.25, 0.8857], ["O", "8g", 0.25, 0.0664, 0.25]], "relaxed_in": "r²SCAN+U (U = 1 eV on V)", "starting_structure": "a calculated one from the Open Quantum Materials Database"}, "values": {"gap_slope_with_pressure_meV_per_GPa": 4.0, "gap_slope_with_log_volume_eV": -0.73, "least_direct_gap_slope_with_log_volume_eV": -0.13, "log_moment_slope_with_log_volume": 0.25, "hydrostatic_bulk_modulus_GPa": 181}, "ground_state": {"method": "r²SCAN+U", "program": "dft", "energy_above_hull_meV_per_atom": 60, "band_gap_eV": 1.16, "magnetic_order": "antiferromagnetic"}, "notes_on_the_results": {"notes": ["With 2% less and more volume (steps of 0.02 in ln V), and the shape and atoms relaxed, in the same magnetic order, the pressure changes by +3.77 and −3.45 GPa, which is a bulk modulus of 181 GPa. Each 1% of volume changes a by 0.38%, b by 0.51% and c by 0.12%.", "The r²SCAN+U gap changes by +14 meV when squeezed and by −15 meV when stretched, so dE/d ln V is −0.73 eV and dE/dP is 4.0 meV per GPa.", "The least direct gap changes by +3 meV when squeezed and by −3 meV when stretched, so its dE/d ln V is −0.13 eV and its dE/dP is 0.7 meV per GPa.", "The integral of the spin density's size, which is 0.41 μB per atom, changes by −0.49% when squeezed and by +0.50% when stretched, so d ln m/d ln V is 0.25.", "Its elastic constants didn't settle whether the structure is mechanically stable, and these results are for it with its symmetry kept.", "A slope of under 1 eV in the volume is within the method's error, so even its sign is unsure.", "The remaining notes are on the crystal's structure and ground state.", "The crystal's relaxation began in space group R-3c with 10 atoms in the primitive cell, and didn't keep that symmetry.", "The crystal lies 60 meV per atom above another structure of this formula, a measured one (COD 1531189) in space group Pnma."]}, "run_times": {"this_property": ["r²SCAN+U relaxation in a fixed cell, 7 runs (20 atoms, 200 k-points, spin-polarised): from 27 s (1 step) to 70 s (4 steps) on 16 vCPUs (AMD EPYC), summing to 5.8 min.", "r²SCAN+U single point with band energies, 3 runs (20 atoms, 200 k-points, bands at 69 k-points, spin-polarised): 25 to 32 s each on 16 vCPUs (AMD EPYC), summing to 89 s.", "Together these used 2.0 vCPU-hours."]}}